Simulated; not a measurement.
{"formula": "Y3VO6", "space_group": "Cmc2_1", "property": "refractive index and optical absorption", "method": {"name": "r²SCAN+U by independent particles, moved to HSE06's gap, without excitons, local fields, phonons or spin–orbit coupling", "program": "dft", "known_error": "We have no test on magnets, and in our tests on 54 other crystals with direct gaps over 1.2 eV, it missed the refractive index measured below the gap by 3% on average."}, "notes": ["In a magnet one shift for all transitions is crude, and those within an ion's own shell, which colour many such crystals, are missing.", "The onsets share the error of HSE06's gap. In our tests on seven magnetic oxides of Ti or V, HSE06's gap was 0.9 to 2.2 eV wider than the measured one.", "The remaining notes are on the crystal's structure and ground state.", "In our tests on oxides, the gap in r²SCAN with a U missed measured ones by 0.5 eV on average, and was about as often too wide as too narrow.", "r²SCAN+U can choose the wrong magnetic order, or give one to a crystal that really has none."], "caution": "The crystal's structure or ground state is in some doubt; see the notes after the results.", "values": {"refractive_index_at_long_wavelengths": 1.98, "electronic_permittivity": 3.93, "refractive_index_at_589_nm": 2.02, "refractive_index_at_589_nm_by_polarisation": {"along a": 1.99, "along b": 2.02, "along c": 2.06}, "birefringence_at_long_wavelengths": 0.063, "birefringence_at_589_nm": 0.072, "abbe_number": 31, "onset_of_direct_absorption_at_1_per_μm_eV": 3.19, "onset_above_band_gap_eV": 0.01, "onset_of_direct_absorption_at_10_per_μm_eV": 5.27, "direct_absorption_at_589_nm_per_μm": 0, "efficiency_of_an_ideal_solar_cell_0.5_μm_thick_by_direct_absorption_percent": 1.5}, "structure": {"cell": {"a": 8.929, "b": 10.786, "c": 5.478}, "sites": [["Y", "4a", 0, 0.1038, 0], ["Y", "8b", 0.2032, 0.3857, 0.0537], ["V", "4a", 0, 0.3463, 0.5611], ["O", "4a", 0, 0.2763, 0.2444], ["O", "4a", 0, 0.4901, 0.8802], ["O", "8b", 0.149, 0.2539, 0.7442], ["O", "8b", 0.1588, 0.0138, 0.2773]], "relaxed_in": "r²SCAN+U (U = 1 eV on V)", "starting_structure": "a calculated one from the Alexandria database"}, "ground_state": {"method": "r²SCAN+U", "program": "dft", "energy_above_hull_meV_per_atom": 82, "magnetic_order": "antiferromagnetic"}, "notes_on_the_results": {"notes": ["Every transition is moved up by 1.41 eV, which makes the least direct gap 3.19 eV, as in HSE06. That is also its band gap, to within 0.02 eV.", "The transition across r²SCAN+U's least direct gap is weak: its Kane energy 2|p|²/m is 0.02 eV, as a mean over polarisations (0.00 along a, 0.00 along b and 0.04 along c). Several states lie at each end, and the Kane energy is summed over those at one end. No transition at that point up to 3.0 eV higher has a mean Kane energy of 1 eV.", "Some polarisation reaches 1 per μm at 3.19 eV, and each has done so by 3.92 eV. But they don't all reach it at once until 4.08 eV. By axis, it is first reached at 3.57 eV along a, 3.91 eV along b and 3.19 eV along c.", "Up to 10 eV, the mean ε₂, smoothed by 0.1 eV, has peaks of 0.56 at 4.4 eV and 0.82 at 5.3 eV.", "Sunlight (AM1.5G) offers 1.1 mA/cm² above the band gap of 3.18 eV, of which a film 500 nm thick on a mirror, with no reflection at its front, absorbs 0.6. With only the radiative loss of a perfect absorber with that gap, a film's efficiency would be 1.5%.", "The remaining notes are on the crystal's structure and ground state.", "Another structure of this formula, one from Alexandria in space group R-3, lies 60 meV per atom below the crystal."]}, "run_times": {"this_property": ["HSE06 single point with band energies (40 atoms, 16 k-points, bands at 5 k-points, spin-polarised): 2.1 min on 32 vCPUs (AMD EPYC).", "r²SCAN+U single point with independent-particle optics, 2 runs (40 atoms, 90 k-points, spin-polarised): 94 s (1 k-point for the optics, 136 empty bands) and 52 min (195 empty bands, k·p interpolation between the k-points) on 16 vCPUs (AMD EPYC).", "Together these used 15 vCPU-hours."]}}